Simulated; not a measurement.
{"formula": "La4BiAs2", "space_group": "Cmcm", "property": "Bader charges", "method": {"name": "r²SCAN+rVV10, with Bader's analysis of the density", "program": "our DFT code", "known_error": "In our tests on over 100 crystals, our DFT code's and VASP's mean charges of an element differed by 0.01 e in the median, and by about 0.3 e at most, in perchlorates, where our DFT code's match a calculation with all the electrons."}, "notes": ["Sites are numbered by element in the order of the structure's list, and are given only where an element's atoms differ by 0.05 e or more.", "A Bader charge is not an oxidation state: in a salt it's usually smaller, and in an alloy it also counts how the atoms share the space.", "Our own script averages the atoms' charges, and gives any maximum of the density on a bond between two like atoms of a non-metal or metalloid to those atoms.", "Electrons between the atoms, as in an electride, count as an atom's unless the density has a maximum there.", "The values leave out spin–orbit coupling.", "The remaining notes are on the crystal's structure and ground state.", "r²SCAN+rVV10 can give a metal moments that are too large, or that the real one lacks, and can choose the wrong order."], "caution": "The crystal's structure or ground state is in some doubt; see the notes after the results.", "values": {"mean_charges_e": {"La": 1.36, "Bi": -1.73, "As": -1.86}, "charges_of_unlike_sites_e": {"La1": 1.51, "La2": 1.3, "La3": 1.32}, "mean_basin_volumes_Å3": {"La": 27.4, "Bi": 49.1, "As": 35.8}}, "structure": {"cell": {"a": 4.421, "b": 14.256, "c": 14.627}, "sites": [["La", "4a", 0, 0, 0], ["La", "4c", 0, 0.4391, 0.25], ["La", "8f", 0, 0.2676, 0.6178], ["Bi", "4c", 0, 0.1072, 0.25], ["As", "8f", 0, 0.3647, 0.0604]], "relaxed_in": "r²SCAN+rVV10", "starting_structure": "a calculated one from the Alexandria database"}, "ground_state": {"method": "r²SCAN+rVV10", "program": "our DFT code", "energy_above_hull_meV_per_atom": 37, "magnetic_order": "ferromagnetic", "kind_of_order_is_decided_in_this_method": false}, "notes_on_the_results": {"notes": ["The remaining notes are on the crystal's structure and ground state.", "The magnetic order is undecided, since a rougher run with opposed spins, which are slight within the atomic spheres, ended near or below parallel spins and wasn't followed up."]}, "run_times": {"this_property": ["Our DFT code, r²SCAN+rVV10 single point with Bader charges (14 atoms, 192 k-points, spin-polarised): 2.4 min on 16 vCPUs (Intel Xeon)."]}}